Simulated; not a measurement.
{"formula": "K2BaNpO5", "space_group": "Immm", "property": "relaxed structure and formation energy", "method": {"name": "r²SCAN", "program": "dft", "known_error": "On compounds of Pa to Cm in our tests, with or without rVV10, it missed over 50 measured formation enthalpies by 0.07 to 0.08 eV per atom and 147 volumes by 2.2% on average."}, "notes": ["A learned potential took the relaxation's first steps, and DFT finished it. No distortion of lower symmetry was looked for, except any that an order of spins or orbitals brings, so the crystal may be unstable against one.", "The values with spin–orbit coupling rest on a further run, with no atom moved and the spins started along c. All the others leave it out. With Pa to Cm we haven't tested the coupling's effect on the formation energy against measurement, and it can differ much between functionals and between programs.", "The hull is built from a list of measured and predicted phases of these elements, in the same method. Most of those were relaxed by a learned potential and then loosely by DFT, which in a few left the potential's cell as it was.", "In our tests the cohesive energies of Th to Cm missed by up to 1 eV per atom.", "A label such as O1 counts that element's sites, in the structure's order.", "The formation energy is relative to bcc K, bcc Ba, α-Np and O₂ molecules.", "Our list of phases has no other structure of this formula, so none was compared.", "A partly filled 5f shell has several states in r²SCAN, and a calculation can end in one that is up to 0.1 eV per atom above the lowest, with another gap and another ranking of the magnetic orders.", "The moments on neptunium are the spins alone, without the orbital moment, which opposes the spin and is usually as large or larger. The real moments on neptunium, and their order, may be quite different, or they may vanish.", "Neptunium has no stable isotope, so this crystal is radioactive.", "Its gap is called direct or indirect in the zone of the magnetic cell, which is twice as large as the crystal's primitive cell and folds its bands. r²SCAN puts the filled 5f levels of neptunium too high and the empty ones too low, so the real gap may be much wider than r²SCAN's, as it was by 1.5 to 2 eV in our tests of three dioxides.", "With spin–orbit coupling a gap in r²SCAN is usually too narrow, so it needn't be nearer the real one than the gap without.", "r²SCAN can choose the wrong magnetic order, or give one to a crystal that really has none."], "structure": {"cell": {"a": 4.262, "b": 6.047, "c": 12.705}, "sites": [["K", "4i", 0, 0, 0.2796], ["Ba", "2b", 0, 0.5, 0.5], ["Np", "2d", 0.5, 0, 0.5], ["O", "2c", 0.5, 0.5, 0], ["O", "8l", 0, 0.2593, 0.1103]], "relaxed_in": "r²SCAN", "before_relaxation": {"source": "a calculated one from the Alexandria database", "space_group": "Immm", "cell": {"a": 4.29, "b": 6.126, "c": 12.886}, "sites": [["K", "4i", 0, 0, 0.2793], ["Ba", "2b", 0, 0.5, 0.5], ["Np", "2d", 0.5, 0, 0.5], ["O", "2c", 0.5, 0.5, 0], ["O", "8l", 0, 0.2606, 0.1099]]}}, "values": {"formation_energy_eV_per_atom": -2.758, "energy_above_hull_meV_per_atom": 11, "cohesive_energy_eV_per_atom": 5.24, "band_gap_eV": 2.02, "gap_is_direct": false, "least_direct_gap_eV": 2.05, "density_g_per_cm3": 5.4, "volume_Å3_per_atom": 18.19, "magnetic_order": "antiferromagnetic", "kind_of_order_is_decided_in_this_method": true, "net_moment_μB_per_formula_unit": 0.0, "formation_energy_with_spin_orbit_eV_per_atom": -2.79, "band_gap_with_spin_orbit_eV": 1.65, "dimensions_of_bonding": 3, "is_polar": false, "nearest_neighbours_Å": {"Np–O": 2.02, "K–O": 2.66, "Ba–O": 2.99}, "neighbours": {"K": "7 O (2 at 2.66, 1 at 2.80 and 4 at 2.94 Å)", "Ba": "10 O (8 at 2.99 and 2 at 3.02 Å)", "Np": "6 O (4 at 2.02 and 2 at 2.13 Å) [NpO₆ octahedron]", "O1": "2 Np at 2.13 Å (180° apart), 2 K at 2.80 Å and 2 Ba at 3.02 Å", "O2": "1 Np at 2.02 Å, 3 K (1 at 2.66 and 2 at 2.94 Å) and 2 Ba at 2.99 Å"}, "shortest_distances_of_other_pairs_Å": {"K–Np": 3.52, "Ba–Np": 3.7, "K–K": 3.77}, "lowest_mixture_of_other_formulas": [{"formula": "Ba3NpO6", "space_group": "P2_1/c", "share_of_atoms": 0.37, "formation_energy_eV_per_atom": -3.199, "structure_is_from": "our own calculations"}, {"formula": "K4NpO5", "space_group": "P-1", "share_of_atoms": 0.37, "formation_energy_eV_per_atom": -2.373, "structure_is_by_analogy": true}, {"formula": "K2NpO4", "space_group": "I4/mmm", "share_of_atoms": 0.259, "formation_energy_eV_per_atom": -2.722, "structure_is_from": "the Materials Project"}], "energy_above_that_mixture_meV_per_atom": 11}, "notes_on_the_results": {"notes": ["Through its 10 O, Ba shares faces with 2 Ba and 4 Np, and corners with 2 Ba. Through its 6 O, Np shares faces with 4 Ba, and corners with 2 Np (Np–O–Np 180°). That count leaves out K."]}, "run_times": {"relaxation_and_ground_state": ["The learned potential PET-OMat, first guess at the structure, which DFT may not use (9 atoms): 11 s on 4 vCPUs (AMD EPYC).", "r²SCAN single point, 12 runs: from 6 s (9 atoms, 72 k-points, light settings) to 41 s (9 atoms, 288 k-points, spin-polarised) on 4 vCPUs (Intel Xeon), summing to 4.9 min.", "r²SCAN single point, 6 runs (spin-polarised): from 14 s (18 atoms, 36 k-points, light settings) to 37 s (18 atoms, 144 k-points) on 16 vCPUs, summing to 2.3 min.", "r²SCAN relaxation (9 atoms, 72 k-points, spin-polarised, 6 steps): 76 s on 4 vCPUs (Intel Xeon).", "r²SCAN single point with band energies, 3 runs (18 atoms, spin-polarised): from 19 s (3×3×3 k-mesh, bands at 12 k-points) to 39 s (144 k-points, bands at 76 k-points) on 16 vCPUs, summing to 87 s.", "r²SCAN+SOC single point with band energies, 2 runs (18 atoms, 3×3×3 k-mesh): 90 s (bands at 12 k-points) and 7.0 min (with a search for the band edges over many further k-points) on 16 vCPUs.", "Together these used 3.7 vCPU-hours."]}}